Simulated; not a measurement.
{"formula": "CrVO3", "space_group": "P-1", "property": "magnetic ground state among collinear orders", "method": {"name": "r²SCAN+U (U = 1 eV on Cr and 1 eV on V)", "program": "dft", "known_error": "On oxides and halides with a U in our tests, it told rightly whether a magnet has a net moment or is an antiferromagnet in 158 of 184, missed measured ordered moments by 0.3 μB on average, and gave an order to 10 of 11 that really have none. Its competing phases and elements may have used any of our builds. Put on one zero, their energies agreed within 0.13 meV per atom in nine of ten, but about one magnetic run in fifty ended in another state."}, "notes": ["The moments are spins alone, and a site's is that within a sphere whose radius is about 0.4 of its atom's shortest bond.", "A label such as Cr1 counts that element's sites, in the structure's order.", "In our tests on oxides, the gap in r²SCAN with a U missed measured ones by 0.5 eV on average, and was about as often too wide as too narrow."], "caution": "Some of these results are doubtful; see the notes after them.", "structure": {"cell": {"a": 4.99, "b": 5.409, "c": 8.652, "alpha": 74.49, "beta": 89.97, "gamma": 63.03}, "sites": [["Cr", "2i", 0.022, 0.458, 0.1757], ["Cr", "2i", 0.2287, 0.0402, 0.5765], ["V", "2i", 0.2742, 0.949, 0.9229], ["V", "2i", 0.476, 0.5522, 0.3256], ["O", "2i", 0.0251, 0.75, 0.2796], ["O", "2i", 0.0295, 0.7466, 0.9715], ["O", "2i", 0.0653, 0.7533, 0.6239], ["O", "2i", 0.4275, 0.2534, 0.8751], ["O", "2i", 0.4694, 0.2509, 0.2231], ["O", "2i", 0.4717, 0.2475, 0.5273]], "relaxed_in": "r²SCAN+U (U = 1 eV on Cr and 1 eV on V)", "starting_structure": "a calculated one from the Materials Project"}, "values": {"magnetic_order": "antiferromagnetic", "kind_of_order_is_decided_in_this_method": true, "net_moment_μB_per_formula_unit": 0.0, "site_moments_μB": {"Cr1": [2.4, -2.4], "Cr2": [2.38, -2.38], "V1": [1.51, -1.51], "V2": [1.47, -1.47]}, "list_of_orders": [{"order": "spins opposed in all of the Cr2–V2 pairs at 2.73 Å, all of the Cr1–V1 pairs at 2.74 Å, none of the V2–V2 pairs at 2.90 Å, all of the Cr1–V1 pairs at 3.66 Å, 1/3 of the Cr1–Cr2 pairs at 3.68 Å, all of the Cr1–V1 pairs at 3.69 Å and none at 3.73 Å", "energy_meV_per_magnetic_atom": -17.1}, {"order": "the ground state's order (spins opposed in none of the Cr2–V2 pairs at 2.73 Å, all of the Cr1–V1 pairs at 2.74 Å, none of the V2–V2 pairs at 2.90 Å, all of the Cr1–V1 pairs at 3.66 Å, 2/3 of the Cr1–Cr2 pairs at 3.68 Å, all of the Cr1–V1 pairs at 3.69 Å and none at 3.73 Å)", "energy_meV_per_magnetic_atom": -15.1}, {"order": "spins opposed in all of the Cr2–V2 pairs at 2.73 Å, none of the Cr1–V1 pairs at 2.74 Å, none of the V2–V2 pairs at 2.90 Å, all of the Cr1–V1 pairs at 3.66 Å, 1/3 of the Cr1–Cr2 pairs at 3.68 Å, all of the Cr1–V1 pairs at 3.69 Å and none at 3.73 Å", "energy_meV_per_magnetic_atom": -14.7}, {"order": "Cr opposed to V (spins opposed in all of the Cr2–V2 pairs at 2.73 Å, all of the Cr1–V1 pairs at 2.74 Å, none of the V2–V2 pairs at 2.90 Å, all of the Cr1–V1 pairs at 3.66 Å, none of the Cr1–Cr2 pairs at 3.68 Å, all of the Cr1–V1 pairs at 3.69 Å and all at 3.73 Å)", "energy_meV_per_magnetic_atom": -4.0}, {"order": "parallel spins", "energy_meV_per_magnetic_atom": 0}]}, "ground_state": {"method": "r²SCAN+U", "program": "dft", "energy_above_hull_meV_per_atom": 7}, "notes_on_the_results": {"notes": ["By their coarse meshes of k-points, the list's energies can be several meV off.", "Spins are opposed in all of the Cr1–V1 pairs at 2.73 Å and in all of the Cr2–Cr2 pairs at 2.89 Å.", "This is the lowest state found from 53 collinear starts. The list's distances and energies, per Cr or V atom, are from rougher runs with fewer k-points, on the structure relaxed from parallel spins. With the two compared states relaxed and with the full k-points, this state lies 22 meV per Cr or V atom below parallel spins. The order that is lowest in the list ends 0.1 meV per Cr or V atom above this one. The list leaves out further states, from −14.2 up.", "The electrons with a U may settle in several states, and this is the lowest that a search found in this cell."]}}